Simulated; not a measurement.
{"formula": "Sr3Mn2AlO9", "space_group": "P-3m1", "property": "Bader charges", "method": {"name": "r²SCAN+U (U = 1.7 eV on Mn), with Bader's analysis of the density", "program": "our DFT code", "known_error": "In our tests on over 100 crystals, our DFT code's and VASP's mean charges of an element differed by 0.01 e in the median, and by about 0.3 e at most, in perchlorates, where our DFT code's match a calculation with all the electrons."}, "notes": ["Sites are numbered by element in the order of the structure's list, and are given only where an element's atoms differ by 0.05 e or more.", "A Bader charge is not an oxidation state: in a salt it's usually smaller, and in an alloy it also counts how the atoms share the space.", "Our own script averages the atoms' charges, and gives any maximum of the density on a bond between two like atoms of a non-metal or metalloid to those atoms.", "Electrons between the atoms, as in an electride, count as an atom's unless the density has a maximum there.", "The remaining notes are on the crystal's structure and ground state.", "r²SCAN+U can choose the wrong magnetic order, or give one to a crystal that really has none."], "caution": "The crystal's structure or ground state is in some doubt; see the notes after the results.", "structure": {"cell": {"a": 5.372, "c": 6.589}, "sites": [["Sr", "1a", 0, 0, 0], ["Sr", "2d", "1/3", "2/3", 0.3316], ["Mn", "2d", "1/3", "2/3", 0.8295], ["Al", "1b", 0, 0, 0.5], ["O", "3e", 0.5, 0, 0], ["O", "6i", 0.1673, 0.8327, 0.6669]], "relaxed_in": "r²SCAN+U (U = 1.7 eV on Mn)", "starting_structure": "a calculated one from the Alexandria database"}, "values": {"mean_charges_e": {"Sr": 1.62, "Mn": 2.03, "Al": 2.6, "O": -1.28}, "charges_of_unlike_sites_e": {"O1": -1.2, "O2": -1.32}, "mean_basin_volumes_Å3": {"Sr": 14.6, "Mn": 6.5, "Al": 3.2, "O": 11.7}}, "ground_state": {"method": "r²SCAN+U", "program": "our DFT code", "energy_above_hull_meV_per_atom": 38, "magnetic_order": "antiferromagnetic", "kind_of_order_is_decided_in_this_method": false}, "notes_on_the_results": {"notes": ["The remaining notes are on the crystal's structure and ground state.", "The magnetic order is undecided, since the lowest states are too close to rank with confidence.", "The ground state's Fermi level lies about 0.2 eV below a gap of about 1.5 eV, with 2 holes between them for every 30 atoms.", "The crystal comes out as a metal with its U, which suits insulators: a U favours moments, and an order of charges or orbitals that would open a gap can be missed."]}, "run_times": {"this_property": ["Our DFT code, r²SCAN+U single point with Bader charges (30 atoms, 243 k-points, spin-polarised): 45 s on 16 vCPUs (Intel Xeon)."]}}